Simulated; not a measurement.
{"formula": "Cs2K2OsO4", "space_group": "C2/m", "property": "relaxed structure and formation energy", "method": {"name": "r²SCAN", "program": "dft", "known_error": "On oxides and halides in our tests, it missed measured formation enthalpies by 0.07 eV per atom and volumes by 1% on average. Its competing phases and elements may have used any of our builds. Put on one zero, their energies agreed within 0.13 meV per atom in nine of ten, but about one magnetic run in fifty ended in another state."}, "notes": ["A learned potential took the relaxation's first steps, and DFT finished it. No distortion of lower symmetry was looked for, except any that an order of spins or orbitals brings, so the crystal may be unstable against one.", "The values with spin–orbit coupling rest on a further run, with no atom moved and the spins started along c. All the others leave it out.", "The hull is built from a list of measured and predicted phases of these elements, in the same method. Most of those were relaxed by a learned potential and then loosely by DFT, which in a few left the potential's cell as it was.", "In our tests the cohesive energies of 22 transition metals missed by 0.4 eV per atom on average, and a compound carries its elements' errors in proportion.", "The formation energy is relative to bcc Cs, bcc K, hcp Os and O₂ molecules.", "Our list of phases has no other structure of this formula, so none was compared.", "Its gap is called direct or indirect in the zone of the magnetic cell, which is twice as large as the crystal's primitive cell and folds its bands.", "The magnetic orders were compared without spin–orbit coupling, which is strong on Os, and can change which is lowest.", "r²SCAN can choose the wrong magnetic order, or give one to a crystal that really has none."], "caution": "Some of these results are doubtful; see the notes after them.", "structure": {"cell": {"a": 9.341, "b": 6.444, "c": 6.76, "beta": 102.6}, "sites": [["Cs", "4i", 0.195, 0, 0.587], ["K", "4i", 0.3689, 0, 0.1086], ["Os", "2a", 0, 0, 0], ["O", "8j", 0.0909, 0.208, 0.1833]], "relaxed_in": "r²SCAN", "before_relaxation": {"source": "a calculated one, made by putting other elements into a structure from the Materials Project or the Crystallography Open Database and relaxing it with the learned potential PET-OMat", "space_group": "C2/m", "cell": {"a": 9.662, "b": 6.54, "c": 6.834, "beta": 104.14}, "sites": [["Cs", "4i", 0.1926, 0, 0.5866], ["K", "4i", 0.3694, 0, 0.1083], ["Os", "2a", 0, 0, 0], ["O", "8j", 0.0972, 0.2076, 0.1801]]}}, "values": {"formation_energy_eV_per_atom": -1.416, "energy_above_hull_meV_per_atom": 26, "cohesive_energy_eV_per_atom": 3.92, "band_gap_eV": 0.82, "gap_is_direct": true, "least_direct_gap_eV": 0.82, "density_g_per_cm3": 5.0, "volume_Å3_per_atom": 22.06, "magnetic_order": "antiferromagnetic", "kind_of_order_is_decided_in_this_method": true, "net_moment_μB_per_formula_unit": 0.0, "formation_energy_with_spin_orbit_eV_per_atom": -1.415, "band_gap_with_spin_orbit_eV": 0.76, "dimensions_of_bonding": 3, "is_polar": false, "nearest_neighbours_Å": {"Os–O": 1.9, "K–O": 2.76, "Cs–O": 2.93}, "neighbours": {"Cs": "6 O (2 at 2.93, 2 at 3.01 and 2 at 3.63 Å), 1 K at 3.55 Å and 3 Cs (1 at 3.58 and 2 at 3.65 Å)", "K": "6 O (2 at 2.76, 2 at 2.81 and 2 at 3.06 Å)", "Os": "4 O at 1.90 Å [OsO₄ square]", "O": "1 Os at 1.90 Å, 3 K (1 at 2.76, 1 at 2.81 and 1 at 3.06 Å) and 3 Cs (1 at 2.93, 1 at 3.01 and 1 at 3.63 Å)"}, "shortest_distances_of_other_pairs_Å": {"K–K": 3.12, "K–Os": 3.36, "Cs–Os": 3.65}, "lowest_mixture_of_other_formulas": [{"formula": "Cs4OsO4", "space_group": "I4/m", "share_of_atoms": 0.5, "formation_energy_eV_per_atom": -1.411, "structure_is_from": "OQMD"}, {"formula": "K4OsO4", "space_group": "I4/m", "share_of_atoms": 0.5, "formation_energy_eV_per_atom": -1.473, "structure_is_by_analogy": true}], "energy_above_that_mixture_meV_per_atom": 26}, "notes_on_the_results": {"notes": ["Without a U, the gap in r²SCAN of a compound with moments on an open d shell can be several times too narrow."]}, "run_times": {"relaxation_and_ground_state": ["r²SCAN single point, 7 runs (9 atoms): from 10 s (100 k-points, spin-polarised, light settings) to 23 s (120 k-points, spin-polarised, light settings) on 4 vCPUs (Intel Xeon), summing to 1.8 min.", "r²SCAN single point, 9 runs (spin-polarised): from 8 s (9 atoms, 192 k-points) to 17 s (9 atoms, 240 k-points) on 16 vCPUs (Intel Xeon), summing to 1.8 min.", "r²SCAN relaxation (9 atoms, 100 k-points, spin-polarised, 6 steps): 22 s on 16 vCPUs (Intel Xeon).", "r²SCAN single point with band energies, 3 runs (18 atoms, spin-polarised): from 11 s (36 k-points, bands at 11 k-points) to 28 s (120 k-points, bands at 86 k-points) on 16 vCPUs (Intel Xeon), summing to 62 s.", "r²SCAN+SOC single point with band energies (18 atoms, 36 k-points, bands at 11 k-points): 60 s on 16 vCPUs (Intel Xeon).", "Together these used 75 vCPU-minutes."]}}